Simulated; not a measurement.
{"formula": "TaFeCoNi", "space_group": "Pmmm", "property": "Bader charges", "method": {"name": "r²SCAN, with Bader's analysis of the density", "program": "our DFT code", "known_error": "In our tests on over 100 crystals, our DFT code's and VASP's mean charges of an element differed by 0.01 e in the median, and by about 0.3 e at most, in perchlorates, where our DFT code's match a calculation with all the electrons."}, "notes": ["A Bader charge is not an oxidation state: in a salt it's usually smaller, and in an alloy it also counts how the atoms share the space.", "Our own script averages the atoms' charges, and gives any maximum of the density on a bond between two like atoms of a non-metal or metalloid to those atoms.", "Electrons between the atoms, as in an electride, count as an atom's unless the density has a maximum there.", "The values leave out spin–orbit coupling.", "The remaining notes are on the crystal's structure and ground state.", "r²SCAN puts the magnetic metals Cr, Fe and Co too low in energy beside many of their compounds, so one that has been made can seem unstable, most of all where that element is among its competing phases.", "r²SCAN can give a metal moments that are too large, or that the real one lacks, and can choose the wrong order."], "values": {"mean_charges_e": {"Ta": 1.2, "Fe": -0.11, "Co": -0.48, "Ni": -0.6}, "mean_basin_volumes_Å3": {"Ta": 12.7, "Fe": 11.5, "Co": 12.2, "Ni": 12.2}}, "structure": {"cell": {"a": 3.643, "b": 3.637, "c": 3.67}, "sites": [["Ta", "1a", 0, 0, 0], ["Fe", "1d", 0.5, 0, 0.5], ["Co", "1f", 0.5, 0.5, 0], ["Ni", "1g", 0, 0.5, 0.5]], "relaxed_in": "r²SCAN", "starting_structure": "a calculated one from the Alexandria database"}, "ground_state": {"method": "r²SCAN", "program": "our DFT code", "energy_above_hull_meV_per_atom": 142, "magnetic_order": "ferromagnetic"}, "run_times": {"this_property": ["Our DFT code, r²SCAN single point with Bader charges (4 atoms, 4,312 k-points, spin-polarised): 52 s on 16 vCPUs (AMD EPYC)."]}}